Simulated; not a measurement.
{"series": "Capture at the levels of Ge_Al–Si_Al in α-Al₂O₃", "what_changes": "the charge", "about": "These values are gathered from the members' own records, and the series may have further members that aren't given here. A pair of members is compared in the methods that have both. The methods disagree on it if two put it in opposite orders, each by more than any stated margin, and it's otherwise too close to tell if one is within that margin. Signs are counted likewise. A percentage is null where the mean size is within the margin. Agreement between methods doesn't show that they're right.", "quantities": [{"quantity": "the level above the valence band, in eV", "methods_and_checks": ["DFT, in supercells of 120 to 224 sites, with the screened hybrid HSE06, r²SCAN with 1/ε∞ of exact exchange (DD-r²SCAN), the middle-range hybrid HISS and plain r²SCAN. Each has its own band edges and its own curves, along the line between the two charges' minima. A small v is a vacancy. HSE06's levels passed their lab check, missing 55 measured ones, mostly in Si, Ge and GaN, by 0.13 eV on average (10% of the gap), while HISS's and r²SCAN's failed it. HSE06's differences within a host missed by 0.14 eV, nearly their own mean size, its only three in oxides were about 0.4 eV too shallow, and no gate oxide or silicon nitride was checked."], "members": [{"member": "(+2/+1)", "note": "+1 is never the stable charge. Its own record has further notes.", "HSE06": 5.42, "DD-r²SCAN": 6.65, "HISS": 6.23, "r²SCAN": 4.56}, {"member": "(+1/0)", "note": "+1 is never the stable charge. Its own record has further notes.", "HSE06": 4.87, "DD-r²SCAN": 6.07, "HISS": 5.54, "r²SCAN": 4.12}, {"member": "(0/-1)", "note": "-1 is never the stable charge.", "HSE06": 7.17, "DD-r²SCAN": 8.12, "HISS": 7.8, "r²SCAN": 6.33}], "agreement": {"margin": 0.03, "all methods": {"on_each_member's_sign": {"agree": 3, "disagree": 0}, "on_each_pair's_order": {"agree": 3, "disagree": 0}}, "DD-r²SCAN against HSE06": {"on_each_member's_sign": {"agree": 3, "disagree": 0}, "on_each_pair's_order": {"agree": 3, "disagree": 0}, "mean_difference": 1.13, "mean_absolute_difference_as_percent_of_the_mean_size": 19.4, "mean_absolute_difference_in_changes_between_members_as_percent_of_their_mean_size": 12.2}, "HISS against HSE06": {"on_each_member's_sign": {"agree": 3, "disagree": 0}, "on_each_pair's_order": {"agree": 3, "disagree": 0}, "mean_difference": 0.703, "mean_absolute_difference_as_percent_of_the_mean_size": 12.1, "mean_absolute_difference_in_changes_between_members_as_percent_of_their_mean_size": 7.8}, "r²SCAN against HSE06": {"on_each_member's_sign": {"agree": 3, "disagree": 0}, "on_each_pair's_order": {"agree": 3, "disagree": 0}, "mean_difference": -0.817, "mean_absolute_difference_as_percent_of_the_mean_size": 14.0, "mean_absolute_difference_in_changes_between_members_as_percent_of_their_mean_size": 4.8}}}, {"quantity": "the mean of the two charges' relaxation energies, in eV", "methods_and_checks": ["DFT, in supercells of 120 to 224 sites, with the screened hybrid HSE06, r²SCAN with 1/ε∞ of exact exchange (DD-r²SCAN), the middle-range hybrid HISS and plain r²SCAN. Each has its own band edges and its own curves, along the line between the two charges' minima. A small v is a vacancy. These missed their lab check: 20 in HSE06, mostly in GaN, were too large by 0.17 eV on average (53% of their mean), as an offset and not a factor, though changes within a host were good to 28%."], "members": [{"member": "(+2/+1)", "note": "+1 is never the stable charge. Its own record has further notes. r²SCAN's rests on an extended curve.", "HSE06": 1.99, "DD-r²SCAN": 2.23, "HISS": 2.23, "r²SCAN": 1.95}, {"member": "(+1/0)", "note": "+1 is never the stable charge. Its own record has further notes.", "HSE06": 1.7, "DD-r²SCAN": 1.87, "HISS": 1.88, "r²SCAN": 1.63}, {"member": "(0/-1)", "note": "-1 is never the stable charge. HSE06's and r²SCAN's rest on an extended curve.", "HSE06": 1.72, "DD-r²SCAN": 1.81, "HISS": 1.82, "r²SCAN": 1.67}], "agreement": {"margin": 0.03, "all methods": {"on_each_member's_sign": {"agree": 3, "disagree": 0}}, "DD-r²SCAN against HSE06": {"on_each_member's_sign": {"agree": 3, "disagree": 0}, "on_each_pair's_order": {"disagree": 0}, "mean_difference": 0.167, "mean_absolute_difference_as_percent_of_the_mean_size": 9.2, "mean_absolute_difference_in_changes_between_members_as_percent_of_their_mean_size": 51.7}, "HISS against HSE06": {"on_each_member's_sign": {"agree": 3, "disagree": 0}, "on_each_pair's_order": {"disagree": 0}, "mean_difference": 0.173, "mean_absolute_difference_as_percent_of_the_mean_size": 9.6, "mean_absolute_difference_in_changes_between_members_as_percent_of_their_mean_size": 48.3}, "r²SCAN against HSE06": {"on_each_member's_sign": {"agree": 3, "disagree": 0}, "on_each_pair's_order": {"disagree": 0}, "mean_difference": -0.0533, "mean_absolute_difference_as_percent_of_the_mean_size": 3.0, "mean_absolute_difference_in_changes_between_members_as_percent_of_their_mean_size": 10.3}}}, {"quantity": "the classical barrier to capturing an electron, in eV, where the level is in the gap and the curves give one under 2.5", "methods_and_checks": ["DFT, in supercells of 120 to 224 sites, with the screened hybrid HSE06, r²SCAN with 1/ε∞ of exact exchange (DD-r²SCAN), the middle-range hybrid HISS and plain r²SCAN. Each has its own band edges and its own curves, along the line between the two charges' minima. A small v is a vacancy. These missed their lab check: half of 16 in HSE06 were 0.12 to 2.3 eV where the measured activation energy is under 0.09, so a high one doesn't show that the real capture is slow."], "members": [{"member": "(+2/+1)", "note": "+1 is never the stable charge. Its own record has further notes. HSE06's, DD-r²SCAN's, HISS's and r²SCAN's rest on an extended curve.", "HSE06": 0.08, "r²SCAN": 0.06}, {"member": "(+1/0)", "note": "+1 is never the stable charge. Its own record has further notes. HSE06's and r²SCAN's rest on an extended curve."}, {"member": "(0/-1)", "note": "-1 is never the stable charge. DD-r²SCAN's rests on an extended curve.", "DD-r²SCAN": 0.0, "HISS": 0.01}]}, {"quantity": "the classical barrier to capturing a hole, in eV, where the level is in the gap and the curves give one under 2.5", "methods_and_checks": ["DFT, in supercells of 120 to 224 sites, with the screened hybrid HSE06, r²SCAN with 1/ε∞ of exact exchange (DD-r²SCAN), the middle-range hybrid HISS and plain r²SCAN. Each has its own band edges and its own curves, along the line between the two charges' minima. A small v is a vacancy. These missed their lab check: half of 16 in HSE06 were 0.12 to 2.3 eV where the measured activation energy is under 0.09, so a high one doesn't show that the real capture is slow."], "members": [{"member": "(+2/+1)", "note": "+1 is never the stable charge. Its own record has further notes."}, {"member": "(+1/0)", "note": "+1 is never the stable charge. Its own record has further notes."}, {"member": "(0/-1)", "note": "-1 is never the stable charge. HSE06's is over 2.5."}]}]}